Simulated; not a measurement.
{"formula": "CdZnS2", "space_group": "Pmc2_1", "property": "piezoelectric response", "method": {"name": "r²SCAN, from the Berry phases and stresses of strained cells, the Born charges and the vibrations at Γ, at 0 K", "program": "dft", "known_error": "In our tests of r²SCAN on three crystals like wurtzite, d₃₃ was 2 to 20% from the measured one, and a soft crystal's coefficients, or those whose electrons' and atoms' parts largely cancel, can be much further off."}, "notes": ["The coefficients are the independent ones of one domain, in Voigt's notation, with x along a and y in the plane of a and b. e is for a held strain, and d for a free crystal.", "The remaining notes are on the crystal's structure and ground state.", "The gap in r²SCAN is typically 20 to 30% too narrow, by our tests."], "values": {"largest_longitudinal_e_C_per_m2": 0.33, "largest_longitudinal_d_pC_per_N": 4.9, "largest_shear_d_pC_per_N": 8.6, "size_of_hydrostatic_d_pC_per_N": 0.7, "largest_longitudinal_g_mV_m_per_N": 59.0, "largest_thickness_coupling_k2_percent": 1.1, "largest_shear_thickness_coupling_k2_percent": 2.5, "largest_clamped_film_e31f_C_per_m2": 0.36, "largest_harvesting_figure_GPa": 1.6, "e_C_per_m2": {"e15": -0.17, "e24": -0.17, "e31": -0.2, "e32": -0.22, "e33": 0.33}, "d_pC_per_N": {"d15": -8.6, "d24": -7.9, "d31": -2.4, "d32": -3.2, "d33": 4.9}, "elastic_constants_GPa": {"C11": 99.0, "C12": 53.8, "C13": 43.9, "C22": 105, "C23": 48.8, "C33": 120, "C44": 21.4, "C55": 20.1, "C66": 21.2}}, "structure": {"cell": {"a": 3.951, "b": 6.937, "c": 6.516}, "sites": [["Cd", "2a", 0, 0.1718, 0], ["Zn", "2b", 0.5, 0.338, 0.4961], ["S", "2a", 0, 0.1803, 0.3903], ["S", "2b", 0.5, 0.3533, 0.8548]], "relaxed_in": "r²SCAN", "starting_structure": "a calculated one from the Alexandria database"}, "ground_state": {"method": "r²SCAN", "program": "dft", "energy_above_hull_meV_per_atom": 13, "magnetic_order": "none"}, "notes_on_the_results": {"notes": ["The longitudinal e is largest in size along c, at +0.33 C/m². Of that, −0.69 comes from the electrons with the atoms held, and +1.02 from the atoms' shifts, to which the vibration at 245 cm⁻¹ (75% S, 15% Zn and 10% Cd, by kinetic energy) gives +0.91.", "A plate's most nearly longitudinal thickness vibration has a coupling k² of up to 1.1%, with the plate's normal along c. Along it, the static permittivity with the cell held is 9.1, and the stiffness against stretching is 120 GPa. A shear thickness vibration's k² is up to 2.5%, with the normal along (x, y, z) = (0.00, 0.53, 0.85). Its motion is along (x, y, z) = (0.00, 0.90, −0.44), with an e of 0.24 C/m² in size and a stiffness at zero field of 29.0 GPa. The static permittivity along that normal is 9.0.", "In a film that its substrate holds in the plane, the transverse coefficient e₃₁,f, which is the charge on its faces for a stretch in the plane, is up to 0.36 C/m² in size, with the film's normal along c. With that normal, e₃₁,f is −0.36 C/m² for a stretch along (x, y, z) = (0.00, 1.00, 0.00), against −0.32 for one across that. Of the −0.36, +0.63 comes from the electrons with the atoms held, and −0.99 from the atoms' shifts, to which the vibration at 245 cm⁻¹ (75% S, 15% Zn and 10% Cd, by kinetic energy) gives −0.94. The harvesting figure e₃₁,f²/ε is up to 1.6 GPa, with the normal along c, where the film's relative permittivity is 9.2.", "In size, the largest longitudinal d is 4.9 pC/N, along c. The largest voltage coefficient g of a plate with electrodes on its faces, which is d over the free crystal's permittivity, both along its normal, is 59.0 mV m/N, along c. The largest shear coefficient of any cut is 8.6 pC/N in size, with the field along a, and the shear in a plane that contains the field. The hydrostatic coefficient, which is the polarisation that an equal pressure on all sides gives, is 0.7 pC/N in size. For a field along the polar axis, in whichever sense gives the larger result, the least of the three principal strain coefficients is −3.2 pC/N."]}, "run_times": {"this_property": ["r²SCAN DFPT Γ-point phonons, permittivity and Born charges with their ground state (8 atoms, 90 k-points, further k-points of its own for the field's response): 36 s on 16 vCPUs (AMD EPYC).", "r²SCAN single point with Berry-phase polarisation, 7 runs (8 atoms, 112 k-points): 33 to 47 s each on 4 vCPUs (Intel Xeon), summing to 5.0 min.", "Together these used 30 vCPU-minutes."]}}